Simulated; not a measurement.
{"material": "amorphous SiO₂/largely crystalline HfO₂ with an oxide layer of 75% B and 25% Sn", "family": "dipole layers between amorphous silica and largely crystalline hafnia", "design": {"dopant": "Sn", "codopant": "B", "share": 75}, "added_cations_1e14_per_cm2": {"B": 5.44, "Sn": 1.81}, "method": "Learned potentials made this structure. NEP89 quenched the two films, and PET-MAD relaxed them, and then, with every mass set to 25 u, melted the middle of the stack at 5000 K, held it at 3200 K for 4.5 ps, cooled it to 1400 K in 9 ps and then to 100 K, and relaxed it. r²SCAN at 500 eV (PAW, Γ point, dipole correction) then relaxed it for up to 12 steps, towards 0.12 eV/Å. Atoms tagged 0 stayed where the potentials put them, and those tagged 2 moved as one body. The undoped stacks' and crystalline oxides' values were calculated beforehand in the DFT code, with the same PAW files. A threshold shift is the vacuum step of a blank, which is the same stack with a layer of HfO₂, less this stack's.", "check_against_measurements": "This method missed its check: for six elements, differences between mean shifts were 0.32 V off, where 0.25 was allowed and predicting no change gives 0.44. That supports a large change's direction, and not its size. The other quantities are unchecked. No measured shift was compared for B. No measured shift was compared for Sn.", "limits": "There is no silicon channel, gate metal or fixed charge, and the layer was put at the interface by hand. The potentials have no explicit long-range electrostatics. PET-MAD's energies favour large dipoles more than r²SCAN's do, so it probably exaggerates differences between layers. The slab's free faces can set its gap. The melt's height is fixed by an assumed volume for each oxide, which the added thickness mostly repeats.", "note": "This is one small glass. Its step scatters from glass to glass by 0.6 to 1.2 V, depending on the layer, so only the mean of many is a prediction. A state's shares are as the DFT code divides it among the atoms, and another division would give other shares.", "zero_of_the_shifts": "The blank only adds HfO₂ to HfO₂, which should shift nothing, yet its vacuum step lies 0.26 ± 0.05 V from that of the stack with no layer, for an unknown cause. So the zero of these shifts is unsure by about that much, and those from the blank were mostly more negative than the measured ones. This layer's mean shift is negative from the blank and positive from the stack with no layer, so the calculation doesn't show which way it moves a threshold.", "threshold_shift_of_all_cells_V": {"mean": -0.013, "standard_error": 0.08, "cells": 111, "mean_from_the_stack_with_no_layer": 0.24}, "r2SCAN": {"vacuum_step_hafnia_less_silica_eV": -2.533, "slab_gap_eV": 3.501, "highest_filled_state_shares": {"Si": 0.03, "O": 0.96, "Hf": 0.01, "Sn": 0.0, "B": 0.0}, "lowest_empty_state_shares": {"Si": 0.0, "O": 0.39, "Hf": 0.6, "Sn": 0.0, "B": 0.01}, "threshold_shift_V": 1.06, "largest_force_left_eV_per_angstrom": 0.952, "dopants": {"B": {"effective_coordination_number": 2.95, "oxygen_bond_angstrom": 1.372, "share_of_its_oxygens_on_Si": 0.24, "share_of_its_oxygens_on_Hf": 0.71}, "Sn": {"effective_coordination_number": 4.99, "oxygen_bond_angstrom": 2.035, "share_of_its_oxygens_on_Si": 0.0, "share_of_its_oxygens_on_Hf": 1.0}}, "Si_O_Si_bridges": 43, "oxygens_on_one_Si": 10, "O_O_bonds": 0}, "structure_from_the_learned_potentials": {"cell_angstrom": [10.5, 10.5, 29.0], "elements": "Si Si O O O O O Si O O Si O O O Si O O O Si O O Si Si O O O O Si O O O O Si O Si O Si O Si O O O O O Si O Si Si Si O O Si Si O O O O O O Si O O O O O Si O Si Si O Si O O O O Hf O Hf Hf Hf O O O O O O Hf Hf Hf O O O Hf Hf Hf O O O O O Hf O O O O Hf Hf O O Hf O Hf O O O Hf Hf O O O Hf Hf O O Hf O Hf Hf O Hf O Hf O O O O O O O O O O O O O O Sn B Sn O O B O O B O O O O O B B B O O", "tags": "000111010100000011001001000110110001111011011111100000000101101100010110222122122112112112122112112122221111222212121212121111222122111111112222111111111111111111111", "positions_angstrom": [[7.484, 8.54, 6.305], [7.099, 0.85, 6.293], [1.597, 6.34, 5.962], [5.538, 1.51, 11.705], [6.991, 5.12, 12.432], [9.144, 8.146, 11.068], [4.735, 9.194, 8.971], [2.178, 9.33, 11.699], [6.748, 2.186, 5.427], [8.626, 0.09, 11.48], [2.865, 2.581, 6.43], [6.34, 3.605, 7.538], [8.898, 7.745, 6.352], [1.711, 3.65, 5.993], [1.023, 4.974, 6.604], [5.766, 0.5, 7.193], [3.902, 5.772, 19.933], [8.218, 3.071, 13.589], [5.43, 6.338, 6.068], [4.28, 2.982, 5.79], [7.745, 2.638, 10.283], [6.027, 9.98, 8.444], [9.657, 0.68, 8.124], [10.011, 2.451, 11.541], [5.428, 6.012, 7.684], [2.886, 7.628, 7.919], [1.308, 4.886, 8.206], [3.474, 5.005, 11.69], [0.712, 6.28, 10.716], [9.919, 5.189, 6.412], [6.622, 0.368, 9.633], [9.675, 5.015, 12.445], [6.574, 5.019, 8.32], [10.076, 2.051, 8.918], [5.82, 3.424, 5.997], [3.076, 1.93, 10.755], [6.333, 1.813, 10.303], [9.889, 0.195, 14.301], [0.546, 5.889, 12.303], [6.456, 7.503, 5.639], [5.201, 2.654, 9.5], [9.698, 4.467, 9.69], [7.07, 8.876, 7.853], [2.129, 8.434, 13.021], [6.218, 5.962, 11.283], [6.406, 5.111, 9.91], [8.297, 4.607, 13.254], [3.943, 1.338, 12.022], [9.689, 9.655, 10.752], [3.097, 2.569, 8.029], [2.08, 8.963, 5.833], [1.762, 10.338, 6.664], [2.645, 7.499, 6.315], [8.332, 1.097, 7.313], [2.472, 10.2, 8.107], [7.482, 9.965, 5.493], [10.321, 6.966, 8.363], [2.603, 8.602, 10.311], [4.007, 6.961, 5.625], [0.29, 5.636, 9.291], [3.38, 10.349, 12.082], [2.395, 1.121, 5.909], [9.607, 9.943, 9.161], [3.251, 4.376, 10.19], [0.201, 0.15, 6.993], [9.241, 6.435, 7.242], [7.943, 5.784, 7.933], [9.399, 2.91, 10.139], [3.154, 8.936, 8.841], [0.686, 9.915, 11.361], [3.601, 2.896, 9.554], [5.884, 4.93, 5.341], [5.58, 4.078, 21.643], [5.582, 7.578, 21.636], [8.107, 0.585, 21.837], [1.773, 7.923, 14.879], [8.104, 7.583, 21.834], [4.323, 0.578, 23.22], [4.37, 0.572, 19.692], [9.573, 4.081, 23.232], [2.853, 7.575, 21.827], [4.59, 4.672, 17.239], [3.726, 7.763, 15.275], [0.332, 0.591, 21.639], [2.554, 7.507, 18.216], [7.714, 8.274, 15.99], [4.324, 4.076, 23.226], [10.499, 0.789, 16.135], [1.779, 9.68, 18.122], [5.613, 2.33, 23.6], [0.591, 0.687, 18.048], [0.329, 4.078, 21.649], [9.573, 7.581, 23.221], [8.99, 7.197, 14.759], [6.931, 1.791, 17.303], [3.174, 2.324, 23.655], [0.077, 8.35, 18.643], [10.46, 7.484, 16.083], [0.365, 9.333, 23.583], [3.651, 1.944, 13.548], [1.741, 9.329, 22.116], [0.331, 7.577, 21.638], [2.857, 0.581, 21.83], [3.174, 9.326, 23.641], [4.135, 2.542, 19.811], [6.427, 9.153, 18.048], [5.111, 4.265, 19.56], [5.188, 7.493, 17.985], [8.423, 5.836, 23.654], [9.576, 0.582, 23.223], [5.584, 0.588, 21.641], [1.737, 2.328, 22.129], [6.764, 3.268, 18.807], [5.613, 9.329, 23.588], [2.638, 9.366, 20.085], [6.989, 5.831, 22.125], [8.234, 4.734, 18.604], [8.105, 4.082, 21.846], [4.612, 6.165, 11.524], [3.175, 5.831, 23.651], [3.969, 7.732, 19.797], [6.992, 9.333, 22.124], [6.121, 10.399, 16.494], [8.308, 5.411, 14.687], [8.98, 1.35, 12.929], [1.455, 9.634, 16.05], [4.322, 7.576, 23.215], [1.737, 5.826, 22.128], [8.426, 9.332, 23.652], [0.654, 6.473, 17.718], [0.364, 5.833, 23.6], [6.989, 2.332, 22.131], [3.954, 3.88, 15.042], [6.265, 0.686, 18.846], [3.533, 0.116, 18.013], [1.978, 6.052, 16.203], [9.598, 3.87, 19.681], [10.114, 4.782, 17.209], [8.189, 8.861, 18.899], [9.039, 6.662, 18.478], [8.425, 2.331, 23.659], [5.613, 5.83, 23.592], [0.365, 2.328, 23.602], [2.854, 4.077, 21.843], [0.004, 2.761, 15.925], [0.958, 5.45, 19.837], [3.846, 6.543, 16.778], [9.718, 3.61, 16.609], [7.492, 9.996, 15.075], [5.448, 2.634, 16.377], [8.092, 8.132, 13.221], [9.234, 8.024, 18.722], [2.083, 5.319, 12.505], [0.273, 6.888, 13.598], [0.126, 4.494, 20.258], [6.856, 5.535, 19.923], [8.542, 0.643, 16.562], [8.384, 3.353, 16.967], [4.238, 4.0, 12.702], [5.375, 9.192, 19.825], [4.653, 3.687, 16.196], [8.038, 7.934, 11.85], [3.948, 3.25, 13.798], [7.156, 0.687, 13.679], [6.912, 7.424, 11.252]]}, "structure_after_r2SCAN": {"cell_angstrom": [10.5, 10.5, 29.0], "elements": "Si Si O O O O O Si O O Si O O O Si O O O Si O O Si Si O O O O Si O O O O Si O Si O Si O Si O O O O O Si O Si Si Si O O Si Si O O O O O O Si O O O O O Si O Si Si O Si O O O O Hf O Hf Hf Hf O O O O O O Hf Hf Hf O O O Hf Hf Hf O O O O O Hf O O O O Hf Hf O O Hf O Hf O O O Hf Hf O O O Hf Hf O O Hf O Hf Hf O Hf O Hf O O O O O O O O O O O O O O Sn B Sn O O B O O B O O O O O B B B O O", "tags": "000111010100000011001001000110110001111011011111100000000101101100010110222122122112112112122112112122221111222212121212121111222122111111112222111111111111111111111", "positions_angstrom": [[7.484, 8.54, 6.305], [7.099, 0.85, 6.293], [1.597, 6.34, 5.962], [5.647, 1.401, 11.711], [7.004, 5.233, 12.418], [9.175, 8.208, 11.106], [4.735, 9.194, 8.971], [2.274, 9.268, 11.707], [6.748, 2.186, 5.427], [8.784, 0.134, 11.795], [2.865, 2.581, 6.43], [6.34, 3.605, 7.538], [8.898, 7.745, 6.352], [1.711, 3.65, 5.993], [1.023, 4.974, 6.604], [5.766, 0.5, 7.193], [4.461, 5.134, 19.603], [8.169, 2.982, 13.191], [5.43, 6.338, 6.068], [4.28, 2.982, 5.79], [7.815, 2.6, 10.307], [6.027, 9.98, 8.444], [9.657, 0.68, 8.124], [10.159, 2.456, 11.539], [5.428, 6.012, 7.684], [2.886, 7.628, 7.919], [1.308, 4.886, 8.206], [3.563, 4.985, 11.555], [0.798, 6.257, 10.628], [9.919, 5.189, 6.412], [6.711, 0.314, 9.632], [9.709, 5.035, 12.437], [6.574, 5.019, 8.32], [10.076, 2.051, 8.918], [5.82, 3.424, 5.997], [3.164, 1.9, 10.724], [6.42, 1.756, 10.309], [9.996, -0.573, 14.239], [0.644, 5.797, 12.155], [6.456, 7.503, 5.639], [5.278, 2.58, 9.5], [9.71, 4.465, 9.724], [7.07, 8.876, 7.853], [2.415, 8.266, 12.907], [6.222, 6.01, 11.23], [6.43, 5.089, 9.914], [8.274, 4.551, 13.131], [4.033, 1.29, 11.97], [9.757, 9.72, 10.88], [3.097, 2.569, 8.029], [2.08, 8.963, 5.833], [1.762, 10.338, 6.664], [2.645, 7.499, 6.315], [8.332, 1.097, 7.313], [2.472, 10.2, 8.107], [7.482, 9.965, 5.493], [10.321, 6.966, 8.363], [2.588, 8.593, 10.284], [4.007, 6.961, 5.625], [0.284, 5.621, 9.246], [3.43, 10.328, 12.088], [2.395, 1.121, 5.909], [9.618, 10.047, 9.296], [3.344, 4.361, 10.07], [0.201, 0.15, 6.993], [9.241, 6.435, 7.242], [7.943, 5.784, 7.933], [9.452, 2.892, 10.152], [3.154, 8.936, 8.841], [0.772, 9.902, 11.484], [3.683, 2.855, 9.513], [5.884, 4.93, 5.341], [6.079, 3.358, 21.213], [6.082, 6.858, 21.206], [8.607, -0.136, 21.407], [2.13, 7.415, 14.637], [8.604, 6.862, 21.404], [4.823, -0.142, 22.79], [4.928, -0.087, 19.223], [10.072, 3.36, 22.802], [3.353, 6.855, 21.397], [5.047, 4.216, 17.023], [4.112, 7.253, 14.876], [0.832, -0.129, 21.209], [3.081, 6.84, 17.84], [8.301, 7.878, 15.906], [4.824, 3.356, 22.796], [10.759, 0.127, 16.032], [2.25, 9.035, 17.853], [6.113, 1.61, 23.17], [1.155, 0.135, 17.82], [0.828, 3.358, 21.219], [10.073, 6.861, 22.791], [9.336, 6.795, 14.619], [7.222, 1.229, 16.589], [3.673, 1.604, 23.225], [0.618, 7.602, 18.321], [10.891, 6.699, 15.822], [0.864, 8.612, 23.153], [3.812, 1.972, 13.465], [2.241, 8.608, 21.686], [0.831, 6.857, 21.208], [3.357, -0.139, 21.4], [3.674, 8.606, 23.211], [4.616, 1.861, 19.417], [7.087, 8.618, 17.643], [5.589, 3.582, 19.138], [5.731, 6.97, 17.539], [8.923, 5.116, 23.224], [10.076, -0.138, 22.793], [6.084, -0.132, 21.211], [2.237, 1.608, 21.699], [7.198, 2.637, 18.256], [6.112, 8.609, 23.158], [3.216, 8.658, 19.706], [7.489, 5.11, 21.695], [8.693, 4.052, 18.147], [8.604, 3.361, 21.416], [4.618, 6.222, 11.446], [3.674, 5.111, 23.221], [4.596, 7.079, 19.379], [7.491, 8.612, 21.694], [6.5, 9.72, 15.991], [8.377, 5.135, 14.66], [9.373, 1.429, 13.145], [1.704, 9.008, 15.83], [4.822, 6.855, 22.785], [2.236, 5.105, 21.698], [8.926, 8.611, 23.222], [1.2, 5.706, 17.38], [0.863, 5.113, 23.17], [7.489, 1.612, 21.701], [4.592, 3.84, 14.792], [6.705, 0.092, 18.275], [3.994, -0.584, 17.607], [2.484, 5.438, 15.835], [10.062, 3.17, 19.237], [10.706, 3.946, 16.726], [8.742, 8.102, 18.664], [9.578, 5.919, 18.085], [8.925, 1.61, 23.229], [6.112, 5.109, 23.162], [0.865, 1.608, 23.172], [3.353, 3.357, 21.413], [0.03, 2.02, 15.126], [1.476, 4.683, 19.414], [4.352, 6.041, 16.357], [10.013, 2.997, 16.014], [7.956, 9.482, 14.665], [5.423, 2.019, 16.147], [8.094, 7.938, 13.219], [9.774, 7.281, 18.411], [2.154, 5.174, 12.397], [0.457, 6.906, 13.316], [0.604, 3.75, 19.828], [7.369, 4.822, 19.516], [8.942, 0.011, 16.661], [8.669, 2.89, 16.34], [4.41, 3.961, 12.465], [6.019, 8.555, 19.446], [5.016, 3.276, 15.98], [8.06, 7.895, 11.811], [4.271, 3.237, 13.601], [7.727, 0.896, 14.352], [6.938, 7.467, 11.156]]}, "run_times": ["melt and quench of 2 cells with the learned potential PET-MAD, 64 runs (165 atoms): 3,891 to 7,274 s each on 4 vCPUs (AMD EPYC).", "r²SCAN relaxation, 127 runs (165 atoms): 132 to 909 s each on 16 vCPUs (AMD EPYC, Intel Xeon).", "HSE06 single point, 4 runs (165 atoms): 714 to 772 s each on 16 vCPUs (Intel Xeon)."]}